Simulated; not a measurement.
{"formula": "BaPd2SnBi", "space_group": "P2_1/m", "property": "surface energy and work function", "of": {"face": "(1 0 0)", "termination": "Sn, with Pd at 0.17 Å beneath it as cut"}, "method": {"name": "r²SCAN+rVV10 on a slab", "program": "dft", "known_error": "In our r²SCAN tests, work functions were 0.2 eV too low on average and up to 0.7 (37 faces of 16 crystals), and five elements' mean surface energies within 21% of measurement; compounds' are untested."}, "notes": ["The surface stress is rough: in our test on one face of a metal, it went from 0.8 to 1.9 N/m with the mesh and the thickness.", "The slab is bare and stoichiometric. A learned potential (PET-OMat) chose its cut and starting positions, from which r²SCAN+rVV10 relaxed it. A reconstruction may have been missed, and no other thickness was tried.", "The values leave out spin–orbit coupling."], "values": {"surface_energy_J_per_m2": 0.91, "work_function_eV": 3.79, "tensile_surface_stress_averaged_over_directions_N_per_m": 1.1, "outer_atoms_move_out_from_slab_middle_A": {"Sn": -0.08}}, "structure": {"cell": {"a": 4.945, "b": 4.829, "c": 10.521, "beta": 92.65}, "sites": [["Ba", "2e", 0.2349, 0.25, 0.2438], ["Pd", "2e", 0.2651, 0.25, 0.6399], ["Pd", "2e", 0.8138, 0.25, 0.0019], ["Sn", "2e", 0.2989, 0.25, 0.8972], ["Bi", "2e", 0.7525, 0.25, 0.5005]], "relaxed_in": "r²SCAN+rVV10", "starting_structure": "a calculated one from the Open Quantum Materials Database", "slab": {"atoms": 30, "thickness_A": 14.8, "surface_cell": {"a": 4.83, "b": 10.52, "gamma": 90.0}}}, "ground_state": {"method": "r²SCAN+rVV10", "program": "dft", "energy_above_hull_meV_per_atom": 33, "magnetic_order": "none"}, "notes_on_the_results": {"notes": ["The cut breaks 11.8 Ba–Pd (3.63 to 3.92 Å), 7.9 Ba–Sn (3.70 Å), 3.9 Ba–Bi (3.63 Å), 3.9 Pd–Bi (2.88 Å) and 3.9 Pd–Sn (2.73 Å) bonds per nm², for the two new faces together.", "Another cut of this face gives 0.97 J/m²."]}, "run_times": {"this_property": ["The learned potential PET-OMat, first guess at the structure, which DFT may not use (10 atoms): 27 s on 4 vCPUs (AMD EPYC).", "The learned potential PET-OMat, screening and relaxations of candidate slabs, 3 runs (at most 112 atoms): from 35 s (1 face) to 5.1 min (15 faces) on 16 vCPUs, summing to 6.4 min.", "r²SCAN+rVV10 relaxation in a fixed cell, 6 runs (cell with vacuum): from 17 s (10 atoms, 64 k-points, 4 steps) to 73 s (30 atoms, 32 k-points, 6 steps) on 16 vCPUs, summing to 4.5 min.", "r²SCAN+rVV10 single point, 11 runs: from 17 s (10 atoms, 924 k-points) to 2.1 min (20 atoms, 504 k-points) on 16 vCPUs, summing to 8.3 min.", "Together these used 5.1 vCPU-hours.", "These runs were for 6 cuts of its faces together."]}}